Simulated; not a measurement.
{"formula": "Sr3Pt2Ge2", "space_group": "Immm", "property": "orbital make-up of the electronic states", "method": {"name": "r²SCAN, with Löwdin's projections of the states", "program": "our DFT code", "known_error": "In our tests on 61 crystals, our DFT code and VASP agreed within 0.05 eV on a centre and 1 point on a share nine times in ten, but another choice of orbitals often changes a share by 10 to 60% of itself, and typically moves a centre by 0.1 eV, or by 0.3 for an early metal's d and 0.7 for a metal's p."}, "notes": ["Our DFT code projects the states on free atoms' orbitals, made orthogonal by Löwdin's method, and our own script averages over energy, so counts and shares are approximate.", "A shell's centre is the mean energy of the middle 80% of its filled states, over all its element's atoms, and its marks are the means around their 10% and 90% points. Its count includes its share of the bonds, so a formally empty shell has one too.", "Energies are from the Fermi level, and states are counted down to −12 eV, or −17 for Ge 4s and Ge 4p. A shell may have gaps between its marks, so its centre is a mean and needn't be a level. Weight in a distant band can pull a mark far out, and the centre too.", "Densities of states are of both spins, and are converged to about 5%, except beside narrow peaks and in dips. Those at the Fermi level are averaged over about 0.1 eV, so beside a steep edge they take in its tail.", "The rest of the states lies in shells that aren't named, such as most elements' outer s, or in no orbital, as between the atoms. Most metals' empty p shells aren't projected on, so their neighbours' counts and shares take in part of that weight.", "The empty d shell of Sr is projected on for the shares, and not for the counts.", "The d shell of Sr is wide enough to take in part of the neighbours' states, so its weight at the Fermi level can be too high.", "These states are calculated without spin–orbit coupling, which would split Pt 5d."], "structure": {"cell": {"a": 4.363, "b": 4.67, "c": 18.225}, "sites": [["Sr", "2a", 0, 0, 0], ["Sr", "4j", 0.5, 0, 0.1878], ["Pt", "4j", 0.5, 0, 0.3676], ["Ge", "4i", 0, 0, 0.4305]], "relaxed_in": "r²SCAN", "starting_structure": "a calculated one from the Alexandria database"}, "values": {"filled_shells": {"Pt 5d": {"electrons_per_atom": 9.3, "centre_eV": -3.15, "lower_mark_eV": -4.2, "upper_mark_eV": -2.1}, "Ge 4s": {"electrons_per_atom": 1.6, "centre_eV": -8.61, "lower_mark_eV": -10.4, "upper_mark_eV": -2.1}, "Ge 4p": {"electrons_per_atom": 3.3, "centre_eV": -2.94, "lower_mark_eV": -5.6, "upper_mark_eV": -0.5}}, "states_at_the_fermi_level_per_eV_per_atom": 0.66, "mean_states_per_eV_per_atom_in_ranges_from_the_fermi_level": {"−1.5 to 0 eV": 0.46, "−0.3 to 0 eV": 0.48, "0 to 0.3 eV": 0.67, "0 to 1.5 eV": 0.56}, "shares_at_the_fermi_level_percent": {"Sr 4d": 38, "Ge 4p": 34, "Pt 5d": 10, "Ge 4s": 1, "the rest": 17}, "states_at_the_fermi_level_per_eV_per_atom_of_its_element": {"Sr 4d": 0.59, "Pt 5d": 0.23, "Ge 4s": 0.026, "Ge 4p": 0.77}}, "ground_state": {"method": "r²SCAN", "program": "our DFT code", "energy_above_hull_meV_per_atom": 86, "magnetic_order": "none"}, "notes_on_the_results": {"notes": ["Within 1.5 eV of the Fermi level the density of states, per eV and atom and averaged over about 0.1 eV, is highest (0.73) at +0.05 eV. Within 1.5 eV of the Fermi level it is lowest (0.39) at −0.50 eV."]}, "run_times": {"this_property": ["Our DFT code, r²SCAN single point with density of states, 2 runs (7 atoms, 9×9×9 k-mesh, 16×16×16 k-mesh for the density of states): 29 to 60 s each on 16 vCPUs (AMD EPYC).", "Of these, the runs added for the analysis of the shells (methods run: r²SCAN) used 7.7 vCPU-minutes.", "Of these, the runs added for the analysis of the Fermi level (methods run: r²SCAN) used 16 vCPU-minutes.", "A calculation may also rest on runs that weren't added for it."]}}